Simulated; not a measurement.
{"material": "amorphous Mg₂Sc₂O₅ on 4H-SiC", "family": "amorphous insulators on GaN and silicon carbide", "design": {"channel": "4H-SiC", "host": "Mg", "guest": "Sc", "share": 0.5, "nitrogen": 0}, "what": "band alignment of amorphous Mg₂Sc₂O₅ on 4H-SiC(0001)", "method": "The line-up is the mean of 10 stacks in r²SCAN, and the insulator's edges are the median of 6 vibrating cells in dielectric-dependent PBE0. All were quenched with the learned potential PET-MAD. The channel's edges are HSE06's, with spin–orbit coupling. The code is our DFT code, but for the channel's lattice and spin–orbit shift and the permittivity, which are VASP's. The interfaces are abrupt, with no interlayer. A stack has a gap if r²SCAN gives it over 0.3 eV at its one k-point. The others are averaged in, and the barriers are unsound if they are the majority. The optical permittivity is from r²SCAN in VASP.", "check_against_measurements": {"summary": "Barriers for holes were compared with 18 photoemission values from three groups, mostly of simple oxides on GaN. A change of insulator within one group's values was 0.63 eV off, against 1.03 eV for predicting no change, but among the metal oxides alone it was hardly better than predicting no change. Barriers for electrons failed the same check (1.6 eV off, no better than no change), and oxynitrides, the interface's own dipole and the other properties are unchecked.", "properties": {"barrier for holes": {"bar": "missed, with an error in a change of 0.63 eV, where 0.5 was allowed and predicting no change gives 1.03", "least_change_taken_as_resolved": "0.65 eV"}}, "failed": {"barrier for electrons": "an error in a change of 1.63 eV, against a bar of 0.50 and 1.60 for predicting no change"}}, "known_limit": "Against 12 measured cases on GaN and SiC, ten of this method's conduction edges were within about 0.8 eV, as often high as low. MgO's was about 3 eV too low, and that of an oxide of Al and Ti 1.5 eV too high. So a change in the barrier for electrons between insulators was no better than predicting none.", "caveats": ["By our own rule, a cell is partly crystallised if its cations' strongest Bragg peak is over half a perfect crystal's. Glassy ones have 0.15 to 0.4 of it, and some lie between.", "The hybrid's gaps of these glasses can miss those of real films by about 2 eV either way. Silica's is 9.9 eV against a measured 8.9 (Afanas'ev and Stesmans, 2000), and MgO's barriers on GaN are 2.3 eV for holes and 0.1 for electrons, against a measured 1.2 and 2.8 (Supardan and colleagues, 2019)."], "percent_of_stacks_with_a_gap": 100.0, "channel_gap_ev": 3.137, "values": {"electron_barrier_ev": 0.467, "hole_barrier_ev": 2.167, "insulator_gap_ev": 5.771, "density_g_cm3": 3.302, "optical_permittivity": 3.541}, "standard_errors_of_sampling": {"electron_barrier_ev": 0.147, "hole_barrier_ev": 0.128, "insulator_gap_ev": 0.101, "density_g_cm3": 0.025, "optical_permittivity": 0.02}, "partly_crystallised_but_counted_with_the_rest": {"stacks": "0 of 10", "cells_of_the_glass": "1 of 6"}, "definitions": "The barrier for holes is the channel's valence edge less the insulator's, and that for electrons is the insulator's conduction edge less the channel's. By our own rule, the glass's valence edge passes over one filled level for every 20 anions, which in oxides usually puts it 0.2 to 0.7 eV under the highest, and with nitrogen can put it further. Its conduction edge passes over up to as many empty levels that are spread over fewer than ten atoms.", "run_times": ["r²SCAN and HSE06 on the channel's crystal in our DFT code (8 atoms): 8 s on 16 vCPUs (Intel Xeon).", "melt, quench and vibrations of the glass with PET-MAD, 6 runs (117 atoms): 1,901 to 2,045 s each on 4 vCPUs (AMD EPYC).", "r²SCAN relaxation of the glass in our DFT code, 6 runs (117 atoms): 92 to 457 s each on 16 vCPUs (AMD EPYC, Intel Xeon).", "levels of the glass in our DFT code, once with HSE06 and twice with dielectric-dependent PBE0, 6 runs (117 atoms): 309 to 605 s each on 16 vCPUs (AMD EPYC, Intel Xeon).", "melt and quench of the insulator on the channel with PET-MAD, 10 runs (288 atoms): 1,220 to 2,086 s each on 16 vCPUs (AMD EPYC, Intel Xeon).", "r²SCAN relaxation of the stack in our DFT code, 10 runs (384 atoms): 201 to 552 s each on 16 vCPUs (Intel Xeon)."]}